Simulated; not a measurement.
{"formula": "SrSnF6", "space_group": "P312", "property": "band gap", "method": {"name": "HSE06, without phonons or spin–orbit coupling, but for the values that name the coupling", "program": "dft"}, "notes": ["HSE06's band edges were sought on its k-mesh, at points where the ground state's bands lie at or near their edges, and where its own levels pointed to a narrower gap. So a place that symmetry doesn't fix is usually taken from those bands, and is only rough.", "The change that spin–orbit coupling makes to the gap is from HSE06 made self-consistent with it.", "Coordinates of k are in the reciprocal axes of the conventional cell."], "caution": "The crystal's structure or ground state is in some doubt; see the notes after the results.", "values": {"band_gap_eV": 8.05, "gap_type": "indirect, but nearly direct", "valence_top_at": "near k = (0, 0, 0.25)", "conduction_bottom_at": "Γ", "least_direct_gap_eV": 8.06, "least_direct_gap_at": "Γ", "band_gap_with_spin_orbit_eV": 8.03, "least_direct_gap_with_spin_orbit_eV": 8.05}, "structure": {"cell": {"a": 5.448, "c": 5.323}, "sites": [["Sr", "1a", 0, 0, 0], ["Sn", "1d", "1/3", "2/3", 0.5], ["F", "6l", 0.0453, 0.3707, 0.2809]], "relaxed_in": "r²SCAN", "starting_structure": "a calculated one from the Alexandria database"}, "ground_state": {"method": "r²SCAN", "program": "dft", "energy_above_hull_meV_per_atom": 20, "band_gap_eV": 6.6, "band_gap_with_spin_orbit_eV": 6.59, "magnetic_order": "none"}, "notes_on_the_results": {"notes": ["At their nearest, the two edges' k-points lie 0.30 Å⁻¹ apart.", "The remaining notes are on the crystal's structure and ground state.", "The crystal lies 20 meV per atom above another structure of this formula, one from our own calculations in space group P4_2/m."], "on_the_method": {"known_error": "In our tests on 19 halides to which it gave over 6 eV, HSE06 was 2 eV narrower than the measured gap on average."}}, "run_times": {"this_property": ["HSE06 single point with band energies, 2 runs (8 atoms): 8 s (36 k-points, bands at 1 k-point) and 17 s (4×4×4 k-mesh, bands at 2 k-points) on 16 vCPUs.", "HSE06+SOC single point with band energies (8 atoms, 36 k-points, bands at 1 k-point): 42 s on 16 vCPUs (AMD EPYC).", "Together these used 18 vCPU-minutes."]}}